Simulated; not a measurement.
{"title": "A matched pair for the selective deposition of HfO₂: HfCl₄, with PhCOOH as the inhibitor, on Cu(111) and on SiO₂", "precursor": "HfCl₄ [hafnium tetrachloride]", "inhibitor": "PhCOOH [benzoic acid]", "series": ["Selective deposition: HfCl₄ [hafnium tetrachloride], after each inhibitor, on two surfaces. The first is bare Cu(111), and the second is amorphous SiO₂ with 4.1 OH per nm²"], "method": "Plane-wave PAW DFT, on periodic slabs. Learned potentials quenched any glass and proposed the poses and paths, and r²SCAN+rVV10 refined the lowest, so it gives the structures, bond lengths and charges. The other functionals' energies are single points on those structures, with hybrids only where the slab has a gap. A lower pose or path may exist, and only a few sorts of first reaction were searched. On a layer those were up to three sorts at what is left of the surface, and one attack on the inhibitor.", "known_errors": "Such calculations failed our test of whether they predict a measured selectivity. A kinetic rule, which we fixed beforehand, turned their energies into a call of growth on one surface, on the other, or with no selectivity. It was right for 22 of 50 published cases (44%), where always saying “no selectivity” is right for 25. Of the 25 selective cases it got 6 and had 3 backwards, and it called 9 of the other 25 selective. Where all the functionals agreed it was right for 19 of 38. On 24 further cases it got 11, as does that same guess. This tests the slabs, the energies and that rule together, and says nothing of any one energy's accuracy. The simpler comparisons of rates that are given here weren't tested themselves, and neither they nor the methods' agreement should be read as a forecast of whether or where a film grows. Each surface is one small, ideal patch, which is taken to stay as it is. A rate is that of the most reactive site that was found, however scarce, so a face with few such sites can seem as reactive as one with many. Steps, grain boundaries, dirt, later reactions, the precursor's decomposition in the gas and the growth of nuclei are left out, so a ratio of first steps' rates isn't a film's selectivity. This method's transition states missed our check against measurements: r²SCAN+rVV10 put 18 of 19, mostly of small molecules on silicon and metals, lower against the gas than experiments do, and was off by 0.38 eV on average (76% of their mean size, or 3.7 decades in a rate at 250 °C), and rev-vdW-DF2 by 0.30 eV (59%). A second check judged r²SCAN+rVV10's mean errors by pass marks that we fixed beforehand. Its measurements are mostly of small molecules, and its desorptions mostly of weakly bound ones, near 200 K. The 55 free-energy barriers to desorption from metals were 22% off, mostly too high, which passes, but is no better than guessing one value for all (rev-vdW-DF2 was 30% off, mostly too low, and misses). Without Au and Ag r²SCAN+rVV10's error is 32%, which would miss. The 31 on bare oxides and graphite were 18% off, which passes (rev-vdW-DF2 was 29% off, and misses). The 20 prefactors of desorption were 1.5 decades off, mostly too high, which only just passes, but is no better than guessing one value for all. The 16 free-energy barriers to a first reaction on metals were 26% off, mostly too low, which misses (rev-vdW-DF2 was 26% off, mostly too low, and misses). The 14 free-energy barriers to a layer's decomposition on metals were 51% off, mostly too high, which misses, and is no better than guessing one value for all (rev-vdW-DF2 was 50% off, and misses). The worst was four times too high, in a perfect layer that left its fragments no free site, and 3 more layers gave no value. The 10 chances that a precursor reacts at a collision were 4.2 decades off, too high in 8, which misses, and is no better than guessing one value for all (rev-vdW-DF2 was 4.0 decades off, too high in 8, and misses). About half of those references are our estimates from the dose that saturates a face, whereas the calculation is for its best site. The 12 chances that H₂ or CH₄ reacts at a collision with a metal were 1.6 decades off, too high in 12, which passes (rev-vdW-DF2 was 1.0 decades off, too high in 10, and passes). The 43 full layers' densities were 27% off, which misses. On metals the outcome was right for 42 of 43 molecules that react on heating, and 18 of 27 that leave whole, which misses. Another 5 of its slowest cases hadn't ended. No rate was checked for a precursor of Mo, Ru or Hf, on a native oxide, or for any precursor on a layer. The SiO₂ slab isn't in its lowest form. The values here count from the slab as it was prepared, unless they say otherwise.", "definitions": "Energies are electronic ones, in eV, with no zero-point term. A binding energy, a top and a reaction energy count from the surface and the molecule apart, and are negative where they lie lower. A reaction's top is its highest saddle, or what stands in for one, and its products may lie higher still. Its barrier is that top above the whole molecule's bound state, as it's given. No barrier was searched between that state and the gas or a path's start, so the desorption barrier is taken as the binding's size. A reaction's values are those of the site where its path was followed, and its product may lie lower at another. A table of the fastest reaction's rates takes each method's own fastest at each temperature. But on a layer each reaction's way in from the gas was followed too, and gives the top where it's the harder step. A layer's loss counts from the intact layer, with any co-reactant apart. It's that of one of the better-held molecules, so a weaker one may go sooner, and the last ones later. A method that has no value for it is given r²SCAN+rVV10's in the fates. Those and the uptakes are a freshly dosed layer's, before any co-reactant. A star marks what is bound to the surface, and ·H a molecule or ligand that has taken up a hydrogen.", "rates": {"about": "Rates are by transition-state theory, from each named method's energies on r²SCAN+rVV10's structures, with a value for each temperature. The spread is the range of the methods' logarithms. rev-vdW-DF2 and optB88-vdW are close kin, so their agreement shows little. Gases are ideal, with their translation, rigid rotation, symmetry number and spin. Calculated vibrations are r²SCAN+rVV10's harmonic ones, of the whole molecule and of the surface's light atoms that it engages. A small imaginary one counts as real, and any under 50 cm⁻¹ is raised to that. Vibrations from the clean face are r²SCAN+rVV10's harmonic ones for the same sort of state without the inhibitor, so they leave out any entropy that crowding takes. Estimated vibrations come from a rule of ours, which turns a gas's rigid motions into soft vibrations and is fitted to calculated ones, so their prefactors are only typical ones. On 919 calculated states, most of them outside that fit, it misses the free energy's thermal part by 12% on average (about 13-fold in a rate at 280 °C), and by far more with bulky ligands, so it's shifted to match a like calculated state where there is one. Every site is taken to cover 0.2 nm², to match the calculated one, to ignore its neighbours and to trap each molecule that strikes it while it's empty. Desorption follows from that by detailed balance. “At once” marks a constant over kT/h, about 10¹³ s⁻¹, where this theory fails and no spread is given. A reaction's rate is how fast an unreacted site is converted for good, if that were its only reaction. A product can fall back until its by-product leaves, or until a further step uses it up, which is assumed to take a second. Only the time that a site spends unreacted is counted, so a rate can exceed that step's. A layer's group that leaves as a molecule counts as lost only once it's in the gas. An H atom that splits off an arriving molecule on a metal is assumed not to return. The rate includes the wait for a molecule, so it can't exceed the collisions, and methods that all reach that limit may still differ on the barrier. Tunnelling, other conformers and a weakly bound molecule's free gliding are left out, so the spread isn't the whole error. These are single steps on an ideal face, and not rates of growth.", "celsius": [150, 250, 350], "pressures_Pa": {"precursor": 10, "inhibitor": 100}}, "surfaces": {"Cu(111)": {"is": "bare Cu(111)", "work_function_eV": {"r²SCAN+rVV10": 4.93}}, "SiO₂": {"is": "amorphous SiO₂ with 4.1 OH per nm²", "note": "This is one patch of 1.5 nm² of one glass, whose sites differ from each other and from other patches'. It has strained small rings, and hollows about 5 Å deep.", "slab's_band_edges_from_the_vacuum_eV": {"r²SCAN+rVV10": {"highest_filled": -8.15, "lowest_empty": -1.93}, "HSE06-D3(BJ)": {"highest_filled": -9.09, "lowest_empty": -1.75}}}}, "precursor_on_the_clean_surfaces": {"Cu(111)": {"cell": "0.88 nm², 64 atoms before the gas, 4×4 k-points and 510 eV", "whole_molecule": {"held_by": "4 bonds between its Hf and the face's Cu and 3 bonds between its Cl and the face's Cu", "shortest_distances_Å": {"its Hf to the face's Cu": 2.51, "its Cl to the face's Cu": 2.43}, "its_most_stretched_bond": "Hf–Cl, by 8%", "bader_charge_of_the_bound_molecule_e": -0.3, "binding_energy_eV": {"r²SCAN+rVV10": -1.24, "rev-vdW-DF2": -0.72, "optB88-vdW": -0.78, "spread": "0.52 eV (42%)"}, "vibrations": "calculated", "desorption": {"log10_prefactor_per_second_at_250_C": 16.5, "log10_rate_constant_per_second": {"r²SCAN+rVV10": [3.0, 5.6, 7.4], "rev-vdW-DF2": [9.2, 10.6], "optB88-vdW": [8.5, 10.1, 11.1]}}}, "fastest_reaction_by_r²SCAN+rVV10_at_250_C": {"equation": "HfCl₄ → HfCl₃* + Cl*", "doubts": ["Some of these results are doubtful; see the notes after them."], "sort": "scission of its Hf–Cl bond", "lengths_at_its_top_Å": {"Hf–Cl, parting": 2.95}, "bader_charge_of_the_gas's_atoms_at_its_end_e": -0.21, "reaction_energy_eV": {"r²SCAN+rVV10": -1.19, "rev-vdW-DF2": -0.71, "optB88-vdW": -0.77, "spread": "0.48 eV (40%)"}, "vibrations": "calculated", "notes_on_the_results": {"doubts": ["By r²SCAN+rVV10 at 250 °C its product mostly falls back, so its rate rests on the assumed further step, and would be higher if that is quicker, as when its parts move apart on the metal or one of them desorbs."]}}}, "SiO₂": {"cell": "1.45 nm², 101 atoms before the gas, 1×1 k-points and 540 eV", "whole_molecule": {"held_by": "2 bonds between its Hf and the face's O and 2 hydrogen bonds between its Cl and the face's H", "shortest_distances_Å": {"its Hf to the face's O": 2.32, "its Cl to the face's H": 2.36}, "its_most_stretched_bond": "Hf–Cl, by 6%", "bader_charge_of_the_bound_molecule_e": -0.04, "binding_energy_eV": {"r²SCAN+rVV10": -1.32, "rev-vdW-DF2": -1.03, "optB88-vdW": -1.28, "HSE06-D3(BJ)": -1.36, "ωB97M-V": -1.44, "spread": "0.41 eV (31%)"}, "vibrations": "calculated", "desorption": {"log10_prefactor_per_second_at_250_C": 17.4, "log10_rate_constant_per_second": {"r²SCAN+rVV10": [3.0, 5.7, 7.6], "rev-vdW-DF2": [6.4, 8.5, 9.9], "optB88-vdW": [3.5, 6.2, 8.0], "HSE06-D3(BJ)": [2.5, 5.4, 7.3], "ωB97M-V": [1.6, 4.6, 6.7], "spread": [3.9, 3.2]}}}, "fastest_reaction_by_r²SCAN+rVV10_at_250_C": {"equation": "O–H* + HfCl₄ → O–HfCl₃* + HCl", "sort": "exchange of its Cl with the face's O–H", "lengths_at_its_top_Å": {"O–H, parting": 1.39, "H–Cl, forming": 1.43, "Hf–O, forming": 2.1}, "reaction_energy_with_the_by_product_in_the_gas_eV": {"r²SCAN+rVV10": -0.56, "rev-vdW-DF2": -0.43, "optB88-vdW": -0.59, "HSE06-D3(BJ)": -0.66, "ωB97M-V": -0.67, "spread": "0.24 eV (43%)"}, "desorption_barrier_of_the_by_product_eV": {"r²SCAN+rVV10": 0.5, "rev-vdW-DF2": 0.4, "optB88-vdW": 0.49, "HSE06-D3(BJ)": 0.43, "ωB97M-V": 0.49, "spread": "0.10 eV (20%)"}, "vibrations": "calculated", "log10_prefactor_per_second_at_250_C": 12.5}}}, "inhibitor_on_the_clean_surfaces": {"Cu(111)": {"cell": "0.88 nm², 64 atoms before the gas, 4×4 k-points and 540 eV", "whole_molecule": {"held_by": "no bond or hydrogen bond, going by distances", "shortest_distances_Å": {"its O to the face's Cu": 2.25}, "bader_charge_of_the_bound_molecule_e": -0.07, "binding_energy_eV": {"r²SCAN+rVV10": -1.0, "rev-vdW-DF2": -0.67, "optB88-vdW": -0.82, "spread": "0.33 eV (33%)"}, "vibrations": "calculated", "desorption": {"log10_prefactor_per_second_at_250_C": 17.0, "log10_rate_constant_per_second": {"r²SCAN+rVV10": [6.1, 8.2, 9.6], "rev-vdW-DF2": [10.1, 11.4, 12.3], "optB88-vdW": [8.2, 9.9, 11.0], "spread": [4.0, 3.2, 2.7]}}}, "fastest_reaction_by_r²SCAN+rVV10_at_250_C": {"equation": "PhCOOH → C₇H₅O₂* + H*, by O–H scission", "doubts": ["Some of these results are doubtful; see the notes after them."], "sort": "scission of its O–H bond", "lengths_at_its_top_Å": {"O–H, parting": 1.41}, "bader_charge_of_the_gas's_atoms_at_its_end_e": -0.97, "vibrations": "calculated", "log10_prefactor_per_second_at_250_C": 12.6, "notes_on_the_results": {"doubts": ["By r²SCAN+rVV10 at 250 °C its H could return within a second, so its rate holds only if that H is carried off.", "Its reaction energy is that of a lower form of the product, to which no way was calculated."]}}, "other_reactions": [{"equation": "PhCOOH → C₇H₅O₂* + H*, by C–H scission"}]}, "SiO₂": {"cell": "1.45 nm², 101 atoms before the gas, 1×1 k-points and 540 eV", "whole_molecule": {"held_by": "2 hydrogen bonds between its O and the face's H and 1 hydrogen bond between its H and the face's O", "shortest_distances_Å": {"its O to the face's H": 1.66, "its H to the face's O": 1.86}, "bader_charge_of_the_bound_molecule_e": 0.05, "binding_energy_eV": {"r²SCAN+rVV10": -1.45, "optB88-vdW": -1.63, "HSE06-D3(BJ)": -1.53, "ωB97M-V": -1.42}, "vibrations": "calculated", "desorption": {"log10_prefactor_per_second_at_250_C": 19.2, "log10_rate_constant_per_second": {"r²SCAN+rVV10": [3.1, 6.2, 8.2], "rev-vdW-DF2": [4.2, 7.1, 9.0], "optB88-vdW": [1.0, 4.5, 6.8], "HSE06-D3(BJ)": [2.1, 5.4, 7.6], "ωB97M-V": [3.5, 6.5, 8.5], "spread": [3.2, 2.6, 2.2]}}}, "fastest_reaction_by_r²SCAN+rVV10_at_250_C": {"equation": "OH* + PhCOOH → C₇H₅O₂* + H₂O", "doubts": ["Some of these results are doubtful; see the notes after them."], "sort": "condensation of its O–H with the face's O–H group", "lengths_at_its_top_Å": {"O–H, parting": 1.06, "H–O, forming": 1.41, "Si–O, forming": 1.86}, "reaction_energy_with_the_by_product_in_the_gas_eV": {"r²SCAN+rVV10": -0.18, "rev-vdW-DF2": -0.12, "optB88-vdW": -0.35, "HSE06-D3(BJ)": -0.27, "ωB97M-V": -0.26, "spread": "0.23 eV (128%)"}, "the_same_with_the_product_settled_to_a_lower_form_which_the_rates_do_not_use_eV": {"r²SCAN+rVV10": -0.4, "rev-vdW-DF2": -0.37, "optB88-vdW": -0.54, "HSE06-D3(BJ)": -0.49, "ωB97M-V": -0.41, "spread": "0.17 eV (43%)"}, "desorption_barrier_of_the_by_product_eV": {"r²SCAN+rVV10": 0.69, "rev-vdW-DF2": 0.64, "optB88-vdW": 0.68, "HSE06-D3(BJ)": 0.66, "ωB97M-V": 0.63, "spread": "0.06 eV (9%)"}, "vibrations": "calculated and estimated", "log10_prefactor_per_second_at_250_C": 14.5, "notes_on_the_results": {"doubts": ["Its top has no imaginary vibration among the atoms that were moved, so it's very flat, or needs more of the face to move."]}}, "other_reactions": [{"equation": "PhCOOH → C₇H₅O₂* + H*, by O–H scission, opening one of the face's Si–O bonds", "notes_on_the_results": {"doubts": ["At 250 °C its product mostly falls back."]}}]}}, "inhibitor_layers": {"Cu(111)": {"form": "a layer of C₇H₅O₂ from PhCOOH, held by O–Cu bonds (PhCOOH → C₇H₅O₂* + ½ H₂)", "molecules_in_the_cell": 8, "molecules_per_nm2": 5.4, "height_Å": 7.8, "bonds_to_the_face": {"O–Cu": {"for_each_molecule": 2.6, "mean_Å": 2.06}}, "share_of_the_face_hidden_from_above": 0.99, "widest_opening_from_above_Å": 0.3, "widest_opening_with_one_missing_Å": 1.0, "energy_of_adding_the_first_eV": {"r²SCAN+rVV10": -0.9, "rev-vdW-DF2": -0.62, "optB88-vdW": -0.77, "spread": "0.28 eV (31%)"}, "loss_by_heat": {"equation": "C₇H₅O₂* → C₇H₅O* + O*", "doubts": ["An acid's layer on a metal may also decompose by C–H scission, which wasn't searched, and so may go far sooner than this.", "Some of these results are doubtful; see the notes after them."], "reaction_energy_eV": {"r²SCAN+rVV10": 2.0, "rev-vdW-DF2": 2.09, "optB88-vdW": 2.11, "spread": "0.11 eV (5%)"}, "vibrations": "calculated and estimated", "notes_on_the_results": {"doubts": ["By r²SCAN+rVV10 at 250 °C its product mostly falls back, so its rate of crossing is an upper limit on its decomposing by this path.", "In C₇H₅O₂* → C₇H₅O* + O* nothing was followed to the gas. Its products lie where the path ended, which may be far above their lowest places. So the molecule may decompose nearly as fast as it crosses that top."]}}}, "SiO₂": {"form": "a layer of C₇H₅O₂ from PhCOOH, held by O–Si bonds, in place of some of the face's OH (PhCOOH + OH* → C₇H₅O₂* + H₂O)", "molecules_in_the_cell": 5, "molecules_per_nm2": 3.4, "height_Å": 4.6, "bonds_to_the_face": {"O–Si": {"for_each_molecule": 1.0, "mean_Å": 1.65}}, "hydrogen_bonds": {"the face's O–H to its O": {"for_each_molecule": 0.2, "mean_Å": 1.76}}, "share_of_the_face_hidden_from_above": 0.89, "widest_opening_from_above_Å": 1.7, "widest_opening_with_one_missing_Å": 3.8, "face's_protons_left_in_the_cell": {"O–H": 1}, "energy_of_adding_the_first_eV": {"r²SCAN+rVV10": -0.4, "rev-vdW-DF2": -0.36, "optB88-vdW": -0.54, "HSE06-D3(BJ)": -0.49, "ωB97M-V": -0.41, "spread": "0.18 eV (45%)"}, "loss_by_heat": {"equation": "C₇H₅O₂* + H* → PhCOOH", "doubts": ["Some of these results are doubtful; see the notes after them."], "note": "In r²SCAN+rVV10 its top is crossed far faster than this, and the rate is set by the escape of what leaves.", "reaction_energy_with_the_by_product_in_the_gas_eV": {"r²SCAN+rVV10": 1.82, "rev-vdW-DF2": 1.52, "optB88-vdW": 1.83, "HSE06-D3(BJ)": 1.83, "ωB97M-V": 1.82, "spread": "0.31 eV (17%)"}, "vibrations": "calculated and estimated", "notes_on_the_results": {"doubts": ["Its top has no imaginary vibration among the atoms that were moved, so it's very flat, or needs more of the face to move.", "The step C₇H₅O₂* + H* → PhCOOH uses up a cell's 1 remaining acidic H, so by itself it can take at most 1 of its 5 molecules, and only thins the layer.", "The layer is crowded, in that its weakest molecule gains up to 0.5 eV less than a lone one in r²SCAN+rVV10. Any one molecule's loss can relieve that, so a fast loss may only thin the layer."]}}}}, "precursor_on_a_full_layer": {"Cu(111)": {"whole_molecule": {"held_by": "no bond or hydrogen bond, going by distances", "shortest_distances_Å": {"its Cl to an inhibitor's H": 2.89}, "height_of_its_Hf_above_the_undisturbed_layer's_highest_heavy_atom_Å": 3.4, "bader_charge_of_the_bound_molecule_e": 0.01, "binding_energy_eV": {"r²SCAN+rVV10": -0.39, "rev-vdW-DF2": -0.34, "optB88-vdW": -0.5, "spread": "0.16 eV (41%)"}, "vibrations": "estimated", "desorption": {"log10_rate_constant_per_second": {"r²SCAN+rVV10": ["at once", "at once", "at once"], "rev-vdW-DF2": ["at once", "at once", "at once"], "optB88-vdW": [11.8, 12.7, "at once"]}}}}, "SiO₂": {"note": "These take the layer as given, though r²SCAN+rVV10 doesn't show it to stay at 250 or 350 °C.", "cell": "1.45 nm², with 161 atoms in the slab and its layer, 1×1 k-points and a cutoff of 540 eV", "whole_molecule": {"held_by": "bonding of its Hf to an inhibitor's O", "shortest_distances_Å": {"its Hf to an inhibitor's O": 2.19}, "height_of_its_Hf_above_the_undisturbed_layer's_highest_heavy_atom_Å": -1.5, "bader_charge_of_the_bound_molecule_e": -0.06, "binding_energy_eV": {"r²SCAN+rVV10": -1.02, "rev-vdW-DF2": -0.77, "optB88-vdW": -1.05, "HSE06-D3(BJ)": -1.06, "ωB97M-V": -1.12, "spread": "0.35 eV (34%)"}, "vibrations": "estimated", "desorption": {"log10_prefactor_per_second_at_250_C": 18.0, "log10_rate_constant_per_second": {"r²SCAN+rVV10": [5.8, 8.1, 9.7], "rev-vdW-DF2": [8.7, 11.7], "optB88-vdW": [5.4, 7.8, 9.5], "HSE06-D3(BJ)": [5.3, 7.8, 9.4], "ωB97M-V": [4.5, 7.1, 8.8]}}}, "fastest_reaction_by_r²SCAN+rVV10_at_250_C": {"equation": "[C₇H₅O₂]* + HfCl₄ → Cl* + [C₇H₅O₂]HfCl₃, where the inhibitor's group is in square brackets", "doubts": ["Some of these results are doubtful; see the notes after them."], "sort": "an attack at the O that anchors the inhibitor, with a ligand going to the face's Si", "lengths_at_its_top_Å": {"Hf–Cl, parting": 2.56, "O–Si, parting": 1.87, "Hf–O, forming": 3.65, "Cl–Si, forming": 2.44}, "reaction_energy_with_the_by_product_in_the_gas_eV": {"r²SCAN+rVV10": 0.3, "rev-vdW-DF2": 0.28, "optB88-vdW": 0.56, "HSE06-D3(BJ)": 0.37, "ωB97M-V": 0.42, "spread": "0.28 eV (93%)"}, "desorption_barrier_of_the_by_product_eV": {"r²SCAN+rVV10": 0.72, "rev-vdW-DF2": 0.57, "optB88-vdW": 1.12, "HSE06-D3(BJ)": 0.88, "ωB97M-V": 0.94, "spread": "0.55 eV (76%)"}, "vibrations": "estimated", "log10_prefactor_per_second_at_250_C": 13.1, "notes_on_the_results": {"doubts": ["Its saddle is so flat that the precursor's and the reacting atoms' vibrations show no unstable mode, so it may be only a shoulder."]}}, "other_reactions": [{"equation": "O–H* + HfCl₄ → O–HfCl₃* + HCl", "r²SCAN+rVV10": {"reaction_energy_with_the_by_product_in_the_gas_eV": 0.51}}]}}, "precursor_on_a_layer_with_one_molecule_missing": {"Cu(111)": {"whole_molecule": {"held_by": "no bond or hydrogen bond, going by distances", "shortest_distances_Å": {"its Hf to an inhibitor's H": 3.46}, "height_of_its_Hf_above_the_undisturbed_layer's_highest_heavy_atom_Å": 3.2, "bader_charge_of_the_bound_molecule_e": 0.01, "binding_energy_eV": {"r²SCAN+rVV10": -0.37, "rev-vdW-DF2": -0.31, "optB88-vdW": -0.47, "spread": "0.16 eV (43%)"}, "vibrations": "estimated", "desorption": {"log10_rate_constant_per_second": {"r²SCAN+rVV10": ["at once", "at once", "at once"], "rev-vdW-DF2": ["at once", "at once", "at once"], "optB88-vdW": [12.2, "at once", "at once"]}}}}, "SiO₂": {"note": "These take the layer as given, though r²SCAN+rVV10 doesn't show it to stay at 250 or 350 °C.", "cell": "1.45 nm², with 149 atoms in the slab and its layer, 1×1 k-points and a cutoff of 540 eV", "whole_molecule": {"held_by": "bonding of its Hf to an inhibitor's O", "shortest_distances_Å": {"its Hf to an inhibitor's O": 2.2}, "height_of_its_Hf_above_the_undisturbed_layer's_highest_heavy_atom_Å": -1.4, "bader_charge_of_the_bound_molecule_e": -0.1, "binding_energy_eV": {"r²SCAN+rVV10": -1.61, "rev-vdW-DF2": -1.36, "optB88-vdW": -1.6, "HSE06-D3(BJ)": -1.62, "ωB97M-V": -1.69, "spread": "0.33 eV (20%)"}, "vibrations": "estimated", "desorption": {"log10_prefactor_per_second_at_250_C": 18.3, "log10_rate_constant_per_second": {"r²SCAN+rVV10": [-0.5, 3.1, 5.5], "rev-vdW-DF2": [2.4, 5.5, 7.5], "optB88-vdW": [-0.4, 3.2, 5.6], "HSE06-D3(BJ)": [-0.7, 3.0, 5.4], "ωB97M-V": [-1.5, 2.3]}}}, "fastest_reaction_by_r²SCAN+rVV10_at_250_C": {"equation": "O–H* + HfCl₄ → O–HfCl₃* + HCl", "sort": "exchange of its Cl with the face's O–H", "lengths_at_its_top_Å": {"O–H, parting": 1.63, "H–Cl, forming": 1.33, "Hf–O, forming": 2.03}, "reaction_energy_with_the_by_product_in_the_gas_eV": {"r²SCAN+rVV10": -0.67, "rev-vdW-DF2": -0.5, "optB88-vdW": -0.71, "HSE06-D3(BJ)": -0.73, "ωB97M-V": -0.78, "spread": "0.28 eV (42%)"}, "desorption_barrier_of_the_by_product_eV": "The products lie under 0.1 eV higher apart than where the path ended, which may be a strained state.", "vibrations": "calculated and from the clean face and estimated", "log10_prefactor_per_second_at_250_C": 13.1}}}, "comparison": {"about": "These are calculated steps on ideal slabs, and no forecast of whether or where a film grows, even where the methods agree. A rule that we built on such steps called 22 of 50 published cases of selective deposition rightly (44%), where always saying “no selectivity” gets 25. What follows comes from the same states as the rates above. The precursor's uptake is how often an empty site gains it for at least a second. Where the bound molecule stays that long, every collision is assumed to count, less any that a calculated saddle before that state turns back. Otherwise it's the collisions times the chance of its likeliest reaction that leaves its central atom there. It has a range where a product can fall back or carry that atom off, or where the whole molecule, if it ignored its neighbours, would fill most sites but leaves within a second, as the further step that uses that state up takes a second or no time. Where r²SCAN+rVV10 has a by-product leave within that second, its calculated exit is the further step, and gives no range. By our own criterion the inhibitor stays where a lone molecule takes the layer's form within 100 s at 100 Pa, and then can't return to the gas within a second. A form that loses an H to a metal, or an acidic one to a bare metallic nitride's N or a metal's adsorbed O (whose hop to the metal is assumed), stays instead unless it's over 0.2 eV uphill in free energy, with that H adsorbed or gone as H₂ at 0.1 Pa, and always where we lack the H's energy. The layer is then taken to be complete, unless heat removes one of its molecules, or takes one over the top of a scission on a metal (other than a β hydrogen's), within a second, which may only thin it, and the precursor then has no rate. Nor has it where a form that wouldn't last crosses such a top, or loses one of two fragments other than H, sooner than it returns to the gas. Otherwise, where no form stays the surface is taken to be clean, though a few molecules may still break there, and where only another form does, whose layer wasn't calculated, the precursor has no rate. A layer is full by our own cut-off on what a further molecule gains, and a missing molecule's site is as it was before the inhibitor came. Further bonds, cross-links and reactions of a molecule's leftover ligands are left out, and only a few sorts of loss were searched. A form that has given off a by-product is assumed not to return, though on a hydroxylated oxide it might, by taking a neighbouring OH's proton.", "the_inhibitor's_fate": {"Cu(111)": {"note": "These leave out a possible way of decomposing, which wasn't searched.", "r²SCAN+rVV10": ["stays", "stays", "stays"], "rev-vdW-DF2": ["stays but may not fill its layer", "stays but may not fill its layer", "stays but may not fill its layer"], "optB88-vdW": ["stays", "stays", "stays but may not fill its layer"]}, "SiO₂": {"r²SCAN+rVV10": ["stays", "is thinned by heat", "is thinned by heat"], "optB88-vdW": ["stays", "is thinned by heat", "is thinned by heat"], "HSE06-D3(BJ)": ["stays", "is thinned by heat", "is thinned by heat"], "ωB97M-V": ["stays", "is thinned by heat", "is thinned by heat"]}}, "log10_of_the_precursor's_uptake_on_Cu(111)_over_that_on_SiO₂": {"without the inhibitor": {"r²SCAN+rVV10": ["-3.0 to 0.0", "-5.5 to 0.0", "-7.1 to 0.0"], "rev-vdW-DF2": ["-8.7 to 0.1", "-9.8 to 0.4", "-10.1 to 0.9"], "optB88-vdW": ["-8.1 to 0.0", "-9.6 to 0.0", "-10.5 to 0.0"], "spread": [5.7, 4.3, 3.4]}}, "at_250_C": {"without the inhibitor": "By r²SCAN+rVV10, on Cu(111) the precursor is taken up by reacting (HfCl₄ → HfCl₃* + Cl*), at about 10^-1 s⁻¹, or at about 10^4 s⁻¹ if that product, which can fall back, is used up at once. On SiO₂ the precursor is taken up by reacting (O–H* + HfCl₄ → O–HfCl₃* + HCl), at about 10^4 s⁻¹. Its calculated uptake is left undecided between the two by all 3 methods."}}}